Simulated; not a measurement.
{"formula": "V2Co9Al", "space_group": "P4/mmm", "property": "orbital make-up of the electronic states", "method": {"name": "r²SCAN, with Löwdin's projections of the states", "program": "our DFT code", "known_error": "In our tests on 61 crystals, our DFT code and VASP agreed within 0.05 eV on a centre and 1 point on a share nine times in ten, but another choice of orbitals often changes a share by 10 to 60% of itself, and typically moves a centre by 0.1 eV, or by 0.3 for an early metal's d and 0.7 for a metal's p."}, "notes": ["Our DFT code projects the states on free atoms' orbitals, made orthogonal by Löwdin's method, and our own script averages over energy, so counts and shares are approximate.", "A shell's centre is the mean energy of the middle 80% of its filled states, over all its element's atoms, and its marks are the means around their 10% and 90% points. Its count includes its share of the bonds, so a formally empty shell has one too.", "Energies are from the Fermi level, and states are counted down to −12 eV, or −17 for V 3d and Al 3p. A shell may have gaps between its marks, so its centre is a mean and needn't be a level. Weight in a distant band can pull a mark far out, and the centre too.", "Densities of states are of both spins, and are converged to about 5%, except beside narrow peaks and in dips. Those at the Fermi level are averaged over about 0.1 eV, so beside a steep edge they take in its tail.", "The rest of the states lies in shells that aren't named, such as most elements' outer s, or in no orbital, as between the atoms. Most metals' empty p shells aren't projected on, so their neighbours' counts and shares take in part of that weight.", "The remaining notes are on the crystal's structure and ground state.", "r²SCAN puts the magnetic metals Cr, Fe and Co too low in energy beside many of their compounds, so one that has been made can seem unstable, most of all where that element is among its competing phases.", "r²SCAN can give a metal moments that are too large, or that the real one lacks, and can choose the wrong order."], "values": {"filled_shells": {"V 3d": {"electrons_per_atom": 3.9, "centre_eV": -2.87, "lower_mark_eV": -4.9, "upper_mark_eV": -0.9}, "Co 3d": {"electrons_per_atom": 7.8, "centre_eV": -2.56, "lower_mark_eV": -4.5, "upper_mark_eV": -0.8}, "Al 3p": {"electrons_per_atom": 2.5, "centre_eV": -4.43, "lower_mark_eV": -7.4, "upper_mark_eV": -1.6}}, "states_at_the_fermi_level_per_eV_per_atom": 0.86, "mean_states_per_eV_per_atom_in_ranges_from_the_fermi_level": {"−1.5 to 0 eV": 1.11, "−0.3 to 0 eV": 0.79, "0 to 0.3 eV": 0.8, "0 to 1.5 eV": 1.26}, "shares_at_the_fermi_level_percent": {"Co 3d": 85, "V 3d": 7, "Al 3p": 2, "the rest": 6}, "states_at_the_fermi_level_per_eV_per_atom_of_its_element": {"V 3d": 0.36, "Co 3d": 0.98, "Al 3p": 0.2}}, "structure": {"cell": {"a": 3.557, "c": 10.443}, "sites": [["V", "2g", 0, 0, 0.3313], ["Co", "1c", 0.5, 0.5, 0], ["Co", "2e", 0, 0.5, 0.5], ["Co", "2h", 0.5, 0.5, 0.3338], ["Co", "4i", 0, 0.5, 0.1699], ["Al", "1a", 0, 0, 0]], "relaxed_in": "r²SCAN", "starting_structure": "a calculated one from the Alexandria database"}, "ground_state": {"method": "r²SCAN", "program": "our DFT code", "energy_above_hull_meV_per_atom": 102, "magnetic_order": "ferrimagnetic"}, "notes_on_the_results": {"notes": ["Within 1.5 eV of the Fermi level the density of states, per eV and atom and averaged over about 0.1 eV, is highest (2.03) at +0.85 eV. It stays above half of that from +0.63 to +1.48 eV. Within 1.5 eV of the Fermi level it is lowest (0.65) at −0.35 eV."]}, "run_times": {"this_property": ["Our DFT code, r²SCAN single point with density of states (12 atoms, 400 k-points, 2,268-point k-mesh for the density of states, spin-polarised): 2.3 min on 16 vCPUs (Intel Xeon)."]}}